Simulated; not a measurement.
{"formula": "LiMgPO4", "space_group": "Pnma", "property": "the electronic and static permittivities, Born charges and optical vibrations at Γ", "method": {"name": "the dielectric response, starting from the crystal as relaxed in r²SCAN", "program": "our DFT code", "run_in": "r²SCAN", "as_run": ["Our DFT code calculated the response to a field and the vibrations at Γ by perturbation theory in r²SCAN, for the relaxed crystal."], "by_quantity": ["birefringence: r²SCAN, of the electrons alone, at long wavelengths; in size", "refractive index: r²SCAN, of the electrons alone, at long wavelengths"], "in_general": "Perturbation theory gives the electronic permittivity and, except in most magnets, the Born charges. Where it can't take the ground state's functional, another stands in. Harmonic vibrations give the ions' part. Against measurements, r²SCAN's electronic permittivity was typically 5% off (HSE06's 2%), at worst 31% high or 66% low, and the top frequency 3%. Across 120 crystals, r²SCAN's static permittivity was typically 4% off below 20, and 21% above. Our DFT code gives the electrons' response and force constants. A repeat uses VASP. Our own scripts take slopes where runs give only forces or Berry phases, impose symmetry and sum rules, find the modes, and apply Gonze and Lee's formulas."}, "notes": ["Our DFT code calculated the response to a field and the vibrations at Γ by perturbation theory in r²SCAN, for the relaxed crystal."], "structure": {"cell": {"a": 10.118, "b": 5.891, "c": 4.679}, "sites": [["Li", "4a", 0, 0, 0], ["Mg", "4c", 0.2226, 0.25, 0.4821], ["P", "4c", 0.4057, 0.25, 0.9165], ["O", "4c", 0.0478, 0.25, 0.7012], ["O", "4c", 0.3996, 0.25, 0.242], ["O", "8d", 0.1658, 0.5432, 0.2791]], "relaxed_in": "r²SCAN", "starting_structure": "a measured one from the Crystallography Open Database"}, "values": {"electronic_permittivity": 2.58, "static_permittivity": 7.1, "refractive_index": 1.606, "birefringence": 0.018, "lowest_optical_vibration_at_Γ_in_cm⁻¹": 122, "highest_vibration_at_Γ_without_the_longitudinal_shift_in_cm⁻¹": 1151, "highest_vibration_at_Γ_with_the_longitudinal_shift_in_cm⁻¹": 1191}, "notes_on_the_results": {"notes": ["Electronic permittivity ε∞, with the ions held: 2.56 along a, 2.57 along b and 2.62 along c, with a mean of 2.58. Well below the gap and above the vibrations, the mean gives a refractive index of 1.606, and the birefringence is 0.018.", "Born charges in e, as means over directions: Li +1.08 (principal values +0.79, +1.15 and +1.31), Mg +2.15, P +3.22, O1 −1.59 (principal values −2.16, −1.32 and −1.29), O2 −1.60 (principal values −2.35, −1.24 and −1.22), O3 −1.63 (principal values −2.22, −1.46 and −1.21).", "Static permittivity, with the ions free and the cell held: 6.99 along a, 7.20 along b and 7.21 along c, with a mean of 7.13. Of the 4.55 that the ions add to the mean, 0.46 comes from the vibration at 205 cm⁻¹ (kinetic energy 90% Li), 0.41 from that at 395 cm⁻¹ (55% Mg, 26% O and 19% Li) and 0.40 from that at 386 cm⁻¹ (36% Mg, 33% Li and 31% O). The polar vibrations' mean frequency, weighted by what each adds and taken over inverse squares, is 316 cm⁻¹.", "Optical vibrations at Γ, without the longitudinal shift, run from 122 to 1151 cm⁻¹, and number 81. The lowest one's kinetic energy is 49% O, 28% P and 13% Li, and the highest one's 56% O and 42% P. With the field that a long polar wave brings, the highest frequency in any direction is 1191 cm⁻¹."]}, "run_times": {"this_calculation": ["Our DFT code, r²SCAN DFPT Γ-point phonons, permittivity and Born charges with their ground state (28 atoms, 36 k-points, further k-points of its own for the field's response): 48 s on 16 vCPUs (AMD EPYC)."]}}